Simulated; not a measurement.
{"subject": "A step of wet etching: the Si–O bond of Si(CH₃)(OH)₂–OSiH₃, attacked in water by HF₂⁻, with 2 further water molecules", "context": "The cluster is a free molecule that stands for one site of a low-k organosilicate, with no lattice to hold it. The etchant is met in buffered and dilute HF. Clusters and etchants are crossed systematically, so this needn't be a workable etch, and one step's rate isn't a film's etch rate.", "cluster_smiles": "C[Si:1](O)(O)[O:2][SiH3]", "etchant_smiles": "[F-:3].F", "numbered_atoms": "1 is the centre, 2 leaves it, and 3 or an atom like it attacks. Protons on N, O, S and halogens are free to move, so the names are of the starting forms.", "total_charge": -1, "method": {"search": "A learned potential (OrbMol-v2), with a correction for the solvent that we fitted to DFT, searched at random for the complexes, intermediates and saddles, with protons passing directly or by way of the other molecules. It kept only paths on which the named etchant breaks the named bond, though a water may bind the centre too, and which leave the cluster's other bonds whole. So an attack by another of the molecules, on another bond or on a capping group may be faster. Most of that search ran on a quicker network that we taught to copy the potential, which then refined the lowest. All structures are closed shells, so no path by way of radicals, or of the solid's own electrons and holes, was searched.", "structures_and_vibrations": "B3LYP-D4 in PySCF, in a C-PCM continuum of water with SMD's radii (but at least 2 Å for metals), then converged the lowest candidates, followed each saddle downhill to both its ends by relaxations in short steps, and gave the vibrations, by differences of its forces. Its basis is def2-SVP on H to F, and def2-TZVP on heavier atoms without the main groups' f functions, with diffuse functions on N, chalcogens and halogens. Every structure, vibration and energy here is from DFT or beyond. ", "energies": "Final energies are single points by PySCF, in the def2-TZVPD basis with density fitting, in SMD's continuum of water at 25 °C, with SMD18's radii for Br and I and at least 2 Å for each metal. Elements past Kr have def2's scalar-relativistic core potentials, and there is no other relativity, no spin–orbit coupling and no counterpoise correction. The second continuum is C-PCM, with 1.2 times the van der Waals radii (1.32 Å for H, and at least 2.4 Å for metals) and no surface tensions. The values in a vacuum are on the same structures. There most ions with two or more negative charges don't bind their last electrons, which only the basis holds in. CCSD(T) is a composite estimate of its basis limit in a vacuum, with ωB97M-V's solvation energy added: Hartree–Fock in quadruple zeta, MP2's correlation extrapolated from triple and quadruple zeta (both by PySCF), and Psi4's DLPNO-CCSD(T) less its local MP2 in triple zeta, with its normal cut-offs, but for a tight one on pairs and looser ones on triples. The bases are jun-cc-pV(n+d)Z for H, B to F and Al to Cl, cc-pwCVnZ for the d block, and aug-cc-pwCVnZ less its highest diffuse shell for the heavier p block, with core potentials from Cu on. The d block's outer cores and the heavier p block's d shells are correlated, and other cores are frozen. On 14 small reactions of ours, the local approximation was 0.014 eV (0.6% of their mean size) from canonical CCSD(T) on average, and at most 0.04 eV (3%), and bound every complex a little too weakly.", "charges_and_bond_orders": "Charges, Wiberg's bond orders (both in intrinsic atomic orbitals) and frontier levels are ωB97M-V's in SMD. Atoms are numbered by their lines in that point's own structure, and angles are in degrees.", "free_energies": "A free energy adds to each method's energy the zero-point and thermal terms of a rigid rotor and harmonic oscillator, with Grimme's free-rotor entropy for soft modes, at 1 mol/L. Each state is the lowest arrangement that was found for it, with no symmetry number or entropy of conformers, so values are for one bond. Changes of conformer and of hydrogen bonds, the moves of protons away from an intermediate's centre or within the reactants' and products' complexes, and a metal's uptake of water are all taken to be fast.", "barriers_and_rates": "The barrier is the largest rise in free energy along the path, from the separate reactants, their complex, or any intermediate that is reached before that rise's top. B3LYP-D4, with estimated thermal terms, judges which minima off the path are so reached. But where such a minimum seemed deep enough to raise the barrier, and its way in lay within about 30 kJ/mol of that top, ωB97M-V at 25 °C settles it for all methods. Every method's barrier is along the path that is lowest by ωB97M-V, which needn't be its own lowest. Rates are Eyring's, with no tunnelling or recrossing. The continuum is that of pure water at 25 °C at every temperature, which is a rough stand-in for a hot or concentrated bath, and its own entropy is counted in the energy. Bringing molecules together costs a gas's entropy here, so a barrier from the separate reactants probably grows too fast with temperature, by roughly 15 kJ/mol in 100 K, and these rates give no reliable activation energy."}, "known_errors": "These calculations missed their check against measurements, in every method. On 31 measured rates of molecules in water, ωB97M-V's barriers are 13 kJ/mol (17%) off on average, which is over a hundredfold in rate. It orders 49 of 53 clearly different pairs of molecules' rates rightly, but its differences are about as far off as the measured ones are large. Against 19 etch rates of Si, Ge and their compounds, each taken as one site's barrier, it's 27 kJ/mol (30%) off, and orders only 16 of 21 clear pairs rightly, so it doesn't predict selectivities. Its 22 activation energies are 30 kJ/mol (51%) too low on average. No molecule tested an oxidation, fluoride's attack on Si, or any bond of Si or Ge but Si–O, and nothing tested HfO₂, ZrO₂, a low-k film or any III–V compound but AlN. For Si–O bonds, ωB97M-V's barriers are 13 kJ/mol (19%) too high on average for four methylsiloxanes with H₃O⁺ and OH⁻, but 30 (30%) too low against six etch rates of silica. In our own tests, three new searches in place of the one, with an earlier and less thorough way of following them up, moved 102 barriers by 4 kJ/mol (6%) on average, 13 of them by over 10, and by at most 26. Converging and vibrating the structures again in a triple-zeta basis on every atom moved 21 smaller cases' barriers by 1.2 kJ/mol (1.4%) on average, and by at most 4. The forces leave out the grid's response. Adding it, on a finer grid, moved 34 structures' free energies by 0.3 kJ/mol on average (0.4% of a typical barrier), and by at most 3.", "separate_reactants": {"about": "The zero of every level is the cluster alone at 1 mol/L, and the etchant together with its waters at 1 mol/L, each in the continuum. The etchant's waters are arranged as in a further search, for forms with fewer hydrogen bonds, whose softer vibrations lower the free energy. ", "cluster": {"centre": "Si2", "centre's_charge": 1.86, "centre's_neighbours": [{"atoms": "Si2–O5", "group": "O(Si), which leaves", "length_ang": 1.635, "bond_order": 0.72, "charge": -1.02, "hydrogen_bonds_accepted": 0}, {"atoms": "Si2–C1", "group": "CH₃", "length_ang": 1.839, "bond_order": 0.8, "charge": -0.94, "angle_from_the_leaving_atom": 112}, {"atoms": "Si2–O3", "group": "OH", "length_ang": 1.648, "bond_order": 0.75, "charge": -0.91, "hydrogen_bonds_accepted": 0, "angle_from_the_leaving_atom": 110}, {"atoms": "Si2–O4", "group": "OH", "length_ang": 1.653, "bond_order": 0.74, "charge": -0.92, "hydrogen_bonds_accepted": 0, "angle_from_the_leaving_atom": 104}], "highest_filled_eV": -10.98, "lowest_empty_eV": 0.73}, "etchant_with_its_waters": {"molecules": "HF₂⁻ + 2 H₂O", "highest_filled_eV": -11.267, "imaginary_modes_counted_as_real_per_cm": ["16i", "4i"]}}, "mechanism": "associative: the centre takes a new group, and the bond breaks afterwards", "lowest_path_found": [{"point": "the reactants' complex", "molecules": "Si₂CH₈O₃ + HF₂⁻ + 2 H₂O", "free_energy_at_25_C_kJ_per_mol": {"ωB97M-V": 21.1, "PBE0-D3(BJ)": 17.5, "r²SCAN-D4": 11.2, "LC-ωPBE-D3(BJ)": 26.4, "CCSD(T)": 26.0, "ωB97M-V in C-PCM": 19.6}, "energy_without_thermal_terms_by_ωB97M-V_kJ_per_mol": -54.0, "centre": "Si2", "centre's_charge": 1.82, "centre's_neighbours": [{"atoms": "Si2–O5", "group": "O(Si), which leaves", "length_ang": 1.666, "bond_order": 0.67, "charge": -1.01, "hydrogen_bonds_accepted": 1}, {"atoms": "Si2–C1", "group": "CH₃", "length_ang": 1.842, "bond_order": 0.82, "charge": -0.93, "angle_from_the_leaving_atom": 111}, {"atoms": "Si2–O3", "group": "OH", "length_ang": 1.637, "bond_order": 0.78, "charge": -0.94, "hydrogen_bonds_accepted": 0, "angle_from_the_leaving_atom": 107}, {"atoms": "Si2–O4", "group": "OH", "length_ang": 1.639, "bond_order": 0.78, "charge": -0.94, "hydrogen_bonds_accepted": 0, "angle_from_the_leaving_atom": 108}]}, {"point": "saddle 1", "what": "Between the two ends of its descents, Si2–F7 forms.", "unstable_mode_per_cm": "133i", "that_mode_mostly_changes": ["Si2–F7"], "free_energy_at_25_C_kJ_per_mol": {"ωB97M-V": 64.2, "PBE0-D3(BJ)": 68.8, "r²SCAN-D4": 58.9, "LC-ωPBE-D3(BJ)": 72.6, "CCSD(T)": 70.6, "ωB97M-V in C-PCM": 65.5}, "energy_without_thermal_terms_by_ωB97M-V_kJ_per_mol": -10.7, "centre": "Si2", "centre's_charge": 1.81, "centre's_neighbours": [{"atoms": "Si2–O5", "group": "O(Si), which leaves", "length_ang": 1.695, "bond_order": 0.62, "charge": -1.04, "hydrogen_bonds_accepted": 0}, {"atoms": "Si2–C1", "group": "CH₃", "length_ang": 1.861, "bond_order": 0.78, "charge": -0.93, "angle_from_the_leaving_atom": 101}, {"atoms": "Si2–O3", "group": "OH", "length_ang": 1.682, "bond_order": 0.69, "charge": -0.88, "hydrogen_bonds_accepted": 1, "angle_from_the_leaving_atom": 95}, {"atoms": "Si2–O4", "group": "OH", "length_ang": 1.668, "bond_order": 0.73, "charge": -0.92, "hydrogen_bonds_accepted": 0, "angle_from_the_leaving_atom": 97}, {"atoms": "Si2–F7", "group": "F", "length_ang": 2.151, "bond_order": 0.23, "charge": -0.69, "hydrogen_bonds_accepted": 1, "angle_from_the_leaving_atom": 174}]}, {"point": "intermediate 1", "what": "an adduct", "molecules": "Si₂CH₈O₃F⁻ + HF + 2 H₂O", "free_energy_at_25_C_kJ_per_mol": {"ωB97M-V": 53.2, "PBE0-D3(BJ)": 57.2, "r²SCAN-D4": 47.6, "LC-ωPBE-D3(BJ)": 60.2, "CCSD(T)": 58.2, "ωB97M-V in C-PCM": 47.6}, "energy_without_thermal_terms_by_ωB97M-V_kJ_per_mol": -21.0, "centre": "Si2", "centre's_charge": 1.81, "centre's_neighbours": [{"atoms": "Si2–O5", "group": "O(Si), which leaves", "length_ang": 1.684, "bond_order": 0.67, "charge": -1.02, "hydrogen_bonds_accepted": 0}, {"atoms": "Si2–C1", "group": "CH₃", "length_ang": 1.873, "bond_order": 0.77, "charge": -0.92, "angle_from_the_leaving_atom": 122}, {"atoms": "Si2–O3", "group": "OH", "length_ang": 1.799, "bond_order": 0.5, "charge": -0.83, "hydrogen_bonds_accepted": 1, "angle_from_the_leaving_atom": 89}, {"atoms": "Si2–O4", "group": "OH", "length_ang": 1.701, "bond_order": 0.67, "charge": -0.88, "hydrogen_bonds_accepted": 1, "angle_from_the_leaving_atom": 117}, {"atoms": "Si2–F7", "group": "F", "length_ang": 1.785, "bond_order": 0.43, "charge": -0.66, "hydrogen_bonds_accepted": 0, "angle_from_the_leaving_atom": 89}]}, {"point": "saddle 2", "what": "Between the two ends of its descents, Si2–O5 breaks and H19 moves from F8 to O5.", "unstable_mode_per_cm": "118i", "that_mode_mostly_changes": ["F8–H19", "O5–H19", "Si2–O5"], "free_energy_at_25_C_kJ_per_mol": {"ωB97M-V": 59.7, "PBE0-D3(BJ)": 67.1, "r²SCAN-D4": 54.4, "LC-ωPBE-D3(BJ)": 68.6, "CCSD(T)": 66.5, "ωB97M-V in C-PCM": 58.4}, "energy_without_thermal_terms_by_ωB97M-V_kJ_per_mol": -17.4, "centre": "Si2", "centre's_charge": 1.82, "centre's_neighbours": [{"atoms": "Si2–O5", "group": "OH(Si), which leaves", "length_ang": 1.977, "bond_order": 0.35, "charge": -0.92, "hydrogen_bonds_accepted": 0}, {"atoms": "Si2–C1", "group": "CH₃", "length_ang": 1.868, "bond_order": 0.78, "charge": -0.92, "angle_from_the_leaving_atom": 88}, {"atoms": "Si2–O3", "group": "OH", "length_ang": 1.691, "bond_order": 0.67, "charge": -0.88, "hydrogen_bonds_accepted": 1, "angle_from_the_leaving_atom": 82}, {"atoms": "Si2–O4", "group": "OH", "length_ang": 1.66, "bond_order": 0.75, "charge": -0.93, "hydrogen_bonds_accepted": 0, "angle_from_the_leaving_atom": 90}, {"atoms": "Si2–F7", "group": "F", "length_ang": 1.717, "bond_order": 0.5, "charge": -0.66, "hydrogen_bonds_accepted": 0, "angle_from_the_leaving_atom": 174}], "other_changing_bonds": [{"atoms": "O5–H19", "length_ang": 1.167, "bond_order": 0.46}, {"atoms": "F8–H19", "length_ang": 1.183, "bond_order": 0.37}]}, {"point": "the products' complex", "molecules": "SiCH₅O₂F + SiH₄O + F⁻ + 2 H₂O", "free_energy_at_25_C_kJ_per_mol": {"ωB97M-V": 17.4, "PBE0-D3(BJ)": 15.3, "r²SCAN-D4": 5.6, "LC-ωPBE-D3(BJ)": 25.8, "CCSD(T)": 21.7, "ωB97M-V in C-PCM": 18.4}, "energy_without_thermal_terms_by_ωB97M-V_kJ_per_mol": -61.6, "centre": "Si2", "centre's_charge": 1.87, "centre's_neighbours": [{"atoms": "Si2–O5", "group": "OH(Si), which leaves", "length_ang": 4.418, "bond_order": 0, "charge": -0.93, "hydrogen_bonds_accepted": 1}, {"atoms": "Si2–C1", "group": "CH₃", "length_ang": 1.836, "bond_order": 0.82, "charge": -0.94}, {"atoms": "Si2–O3", "group": "OH", "length_ang": 1.626, "bond_order": 0.81, "charge": -0.95, "hydrogen_bonds_accepted": 0}, {"atoms": "Si2–O4", "group": "OH", "length_ang": 1.63, "bond_order": 0.8, "charge": -0.94, "hydrogen_bonds_accepted": 0}, {"atoms": "Si2–F7", "group": "F", "length_ang": 1.642, "bond_order": 0.59, "charge": -0.6, "hydrogen_bonds_accepted": 0}]}], "barrier": {"at_25_C_kJ_per_mol": {"ωB97M-V": 64.2, "PBE0-D3(BJ)": 68.8, "r²SCAN-D4": 58.9, "LC-ωPBE-D3(BJ)": 72.6, "CCSD(T)": 70.6, "ωB97M-V in C-PCM": 65.5}, "range_over_the_methods_kJ_per_mol": 13.7, "that_range_as_percent_of_ωB97M-V's_barrier": 21, "by_ωB97M-V_it_runs": "from the separate reactants to saddle 1", "its_parts_by_ωB97M-V_kJ_per_mol": {"energy_in_a_vacuum": -71.5, "the_continuum": 60.8, "zero_point_energy": 13.2, "thermal_enthalpy": -4.8, "minus_T_times_entropy": 66.5}, "the_same_rise_by_the_structures'_B3LYP-D4_kJ_per_mol": 76.8}, "rates": [{"celsius": 25, "barrier_by_ωB97M-V_kJ_per_mol": 64.2, "log10_of_the_rate_per_second_with_1_mol_per_L_of_etchant": {"ωB97M-V": 1.6, "PBE0-D3(BJ)": 0.7, "r²SCAN-D4": 2.5, "LC-ωPBE-D3(BJ)": 0.1, "CCSD(T)": 0.4, "ωB97M-V in C-PCM": 1.3}, "log10_of_the_dilute_rate_constant_from_the_separate_reactants_by_ωB97M-V_L_per_mol_s": 1.6}, {"celsius": 80, "barrier_by_ωB97M-V_kJ_per_mol": 76.3, "log10_of_the_rate_per_second_with_1_mol_per_L_of_etchant": {"ωB97M-V": 1.6, "PBE0-D3(BJ)": 0.9, "r²SCAN-D4": 2.4, "LC-ωPBE-D3(BJ)": 0.3, "CCSD(T)": 0.6, "ωB97M-V in C-PCM": 1.4}}], "net_reaction": {"about": "That bond's reaction with the neutral reagent, between separate molecules in the continuum with no explicit water, each at 1 mol/L but for water, which is pure. Against eight measured equilibria, ωB97M-V's net reactions are 28 kJ/mol (109%) too favourable for the four in which HF replaces a borate's OH, and 6 (47%) off on average for the rest. Against the NBS tables (Wagman et al., J. Phys. Chem. Ref. Data 11, Suppl. 2, 1982), ωB97M-V in SMD hydrates a lone HF 14 kJ/mol (43%) too weakly, and a water 4 kJ/mol (16%) too strongly, which by itself makes the side with HF too high.", "smiles": "C[Si](O)(O)O[SiH3] + F >> C[Si](O)(O)F + O[SiH3]", "free_energy_at_25_C_kJ_per_mol": {"ωB97M-V": -34.7, "PBE0-D3(BJ)": -32.7, "r²SCAN-D4": -36.9, "LC-ωPBE-D3(BJ)": -32.0, "CCSD(T)": -32.4, "ωB97M-V in C-PCM": -31.3}, "energy_without_thermal_terms_by_ωB97M-V_kJ_per_mol": -27.6}, "starts_in_the_search": 9760, "series": ["Si–OSiH₃, with OH or CH₃ on the centre, in which what changes is the number of CH₃ groups on the centre", "Si(OH)₂R–OSiH₃, in which what changes is the group R on the centre", "Si(CH₃)(OH)₂–OSiH₃ with each etchant"], "structures_ang": {"the separate cluster": ["C -0.397 -0.706 -1.971", "Si 0.187 -0.639 -0.228", "O 1.637 -1.423 -0.179", "O -0.876 -1.294 0.856", "O 0.368 0.902 0.288", "Si 0.000 2.008 1.450", "H -0.552 -1.749 -2.290", "H -1.351 -0.166 -2.078", "H 0.341 -0.245 -2.646", "H 2.095 -1.509 0.671", "H -1.137 -2.221 0.750", "H 0.542 1.575 2.761", "H 0.614 3.298 1.059", "H -1.471 2.168 1.558"], "the reactants' complex": ["C 1.204 -1.728 2.146", "Si 0.305 -0.642 0.961", "O -0.110 0.750 1.715", "O -0.993 -1.447 0.366", "O 1.283 -0.236 -0.325", "Si 2.656 -0.740 -1.092", "F -1.520 2.581 0.461", "F -3.624 1.699 0.091", "O -2.389 -0.164 -1.571", "O -0.308 1.725 -1.810", "H 0.550 -2.018 2.985", "H 1.548 -2.649 1.648", "H 2.084 -1.210 2.559", "H -0.643 1.445 1.247", "H -1.532 -1.018 -0.352", "H 2.826 0.102 -2.298", "H 2.534 -2.165 -1.486", "H 3.828 -0.581 -0.197", "H -2.675 2.121 0.275", "H -2.992 0.398 -1.042", "H -1.679 0.464 -1.838", "H -0.714 2.175 -1.034", "H 0.362 1.140 -1.409"], "saddle 1": ["C 0.564 1.375 -1.004", "Si 1.144 0.043 0.160", "O 0.022 -1.017 0.828", "O 2.710 -0.512 0.010", "O 1.376 0.941 1.579", "Si 1.204 0.693 3.184", "F 0.852 -1.276 -1.514", "F -3.050 -0.025 -1.669", "O -1.212 -0.951 -2.907", "O -2.513 0.159 1.082", "H 0.793 2.371 -0.598", "H 1.027 1.281 -1.997", "H -0.527 1.308 -1.139", "H -0.197 -1.729 0.207", "H 2.797 -1.094 -0.760", "H 1.840 -0.578 3.622", "H 1.858 1.817 3.902", "H -0.227 0.656 3.583", "H -2.256 -0.433 -2.188", "H -0.375 -1.093 -2.346", "H -1.449 -1.821 -3.265", "H -2.758 0.133 0.136", "H -1.620 -0.248 1.094"], "intermediate 1": ["C 1.619 0.157 -2.179", "Si 0.650 -0.277 -0.637", "O -0.357 1.211 -0.724", "O -0.757 -1.230 -0.728", "O 1.171 0.185 0.896", "Si 2.089 -0.563 2.033", "F 1.589 -1.786 -0.462", "F -1.766 1.625 -2.575", "O -2.869 -0.797 0.930", "O -1.922 1.697 1.540", "H 2.666 0.367 -1.899", "H 1.644 -0.696 -2.875", "H 1.229 1.036 -2.712", "H -0.857 1.419 0.098", "H -0.556 -2.177 -0.699", "H 3.477 -0.810 1.569", "H 1.493 -1.845 2.488", "H 2.151 0.354 3.201", "H -1.124 1.427 -1.733", "H -3.682 -0.763 0.403", "H -2.143 -0.974 0.278", "H -2.342 0.808 1.429", "H -1.406 1.630 2.358"], "saddle 2": ["C -0.413 0.523 2.576", "Si -0.724 0.948 0.784", "O -1.933 0.199 -0.131", "O 0.366 1.889 -0.041", "O 0.286 -0.678 0.289", "Si -0.381 -2.187 0.098", "F -1.733 2.296 1.119", "F 2.629 -0.614 0.161", "O -0.819 0.252 -2.836", "O 1.935 0.661 -2.058", "H -0.734 1.323 3.259", "H 0.656 0.320 2.744", "H -0.959 -0.396 2.845", "H -2.777 0.675 -0.119", "H 0.931 1.471 -0.723", "H -0.989 -2.377 -1.238", "H 0.729 -3.163 0.247", "H -1.393 -2.452 1.146", "H 1.452 -0.638 0.269", "H -1.257 0.202 -1.963", "H 0.129 0.365 -2.623", "H 2.608 1.231 -2.459", "H 2.392 0.151 -1.346"], "the products' complex": ["C -0.084 2.614 2.339", "Si -0.536 1.297 1.142", "O 0.114 1.600 -0.317", "O -0.175 -0.168 1.760", "O 1.139 -1.706 -1.632", "Si 2.653 -1.267 -1.144", "F -2.164 1.311 0.930", "F -0.470 0.112 -2.293", "O -0.798 -2.327 0.291", "O -2.654 -0.873 -1.212", "H -0.391 3.604 1.966", "H 1.006 2.629 2.498", "H -0.571 2.441 3.312", "H -0.119 1.029 -1.115", "H -0.392 -0.995 1.243", "H 2.645 -0.701 0.230", "H 3.236 -0.257 -2.065", "H 3.489 -2.492 -1.151", "H -1.876 -0.476 -1.687", "H -0.065 -2.280 -0.362", "H -1.559 -1.936 -0.201", "H -2.933 -0.182 -0.590", "H 0.503 -0.976 -1.941"]}, "run_times": ["search by a learned potential (OrbMol-v2) plus a model of solvation, 3 runs (9 to 23 atoms): 100 to 1,285 s each on 16 vCPUs (AMD EPYC, Intel Xeon).", "convergence of saddles, with the descents to their ends, by B3LYP-D4 in C-PCM water, in PySCF, 2 runs (23 atoms): 461 to 490 s each on 8 vCPUs (AMD EPYC, Intel Xeon).", "relaxation of the lowest candidates by B3LYP-D4 in C-PCM water, in PySCF, 3 runs (23 atoms): 196 to 448 s each on 8 vCPUs (AMD EPYC).", "vibrations by B3LYP-D4 in C-PCM water, in PySCF, 5 runs (23 atoms): 477 to 679 s each on 16 vCPUs (AMD EPYC, Intel Xeon).", "relaxation of the lowest candidates by B3LYP-D4 in C-PCM water, in PySCF, 5 runs (2 to 14 atoms): 12 to 193 s each on 4 vCPUs (AMD EPYC).", "vibrations by B3LYP-D4 in C-PCM water, in PySCF, 5 runs (2 to 14 atoms): 7 to 393 s each on 4 vCPUs (AMD EPYC, Intel Xeon).", "search by a learned potential (OrbMol-v2) plus a model of solvation, 3 runs (2 to 10 atoms): 11 to 195 s each on 4 vCPUs (AMD EPYC).", "def2-TZVPD single points in PySCF, in four functionals in SMD water, and in ωB97M-V also in C-PCM and a vacuum, 10 runs (2 to 23 atoms): 11 to 701 s each on 4 vCPUs (AMD EPYC, Intel Xeon)."]}